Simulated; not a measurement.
{"formula": "La2NiGa12", "space_group": "P4/nbm", "property": "optical response and colour of a metal", "method": {"name": "r²SCAN", "program": "dft", "known_error": "In our tests on 21 metals, its reflectance near 633 nm missed the measured one by 4 percentage points in the median, but by 19 to 28 in copper, TiN and AuAl₂, and in an earlier test by 38 in VN."}, "notes": ["The spectrum is that of independent particles, without local fields or spin–orbit coupling. The free electrons' damping isn't calculated, but taken as 0.1 eV. The transitions between bands are smeared by 0.1 eV, and their lifetimes, which would smooth peaks and dips, are left out.", "A reflectance is a flat surface's at normal incidence, and the colour is that of its mirror reflection in daylight. They and ε are means over polarisations. The film is free-standing and has that mean ε, and the sunlight is AM1.5G. The sphere is far smaller than the wavelength, and a value for a range is a mean over photon energy. The dip is the lowest clear local minimum from 390 to 750 nm, and its place is only rough.", "r²SCAN misplaces the f levels of La, so the transitions from or to them are unreliable.", "The lowest plasmon is taken as the first energy at which ε₁ rises through zero with an ε₂ under 2, or under 5 if that zero is sharp. The strongest peak of energy loss can lie far higher. Over 8 eV ε₁ often grazes zero, so the plasmon can be many eV wide, and another zero could have counted. Its energy hasn't been tested against measurement."], "values": {"unscreened_plasma_energy_of_free_electrons_eV": 3.84, "least_unscreened_plasma_energy_over_polarisations_eV": 2.25, "polarisation_of_plasmon_and_onset": "across c", "lowest_plasmon_eV": 14.02, "interband_onset_eV": null, "reflectance_percent": {"450 nm": 61, "550 nm": 58, "633 nm": 58, "650 nm": 58}, "permittivity_at_633_nm": {"ε1": 2.0, "ε2": 27}, "dip_in_reflectance": {"wavelength_nm": 610, "reflectance_percent": 58}, "interband_ε2": {"0.5 eV": 78, "0.75 eV": 54, "1 eV": 43, "1.25 eV": 39, "1.5 eV": 30, "2 eV": 27, "3 eV": 25, "5 eV": 6.8}, "colour_CIELAB": {"L*": 81, "a*": 1, "b*": -2, "C*": 2}, "sunlight_absorbed_by_an_opaque_piece_percent": 37, "daylight_through_a_10_nm_film_percent": 16, "width_of_hyperbolic_range_eV": 0.0, "absorption_of_a_small_sphere_in_water_um2_per_um3": {"400 to 700 nm": 9.6, "700 to 1350 nm": 3.8}, "mean_interband_ε2_from_800_to_2500_nm": 46}, "structure": {"origin_choice": 2, "cell": {"a": 6.066, "c": 15.443}, "sites": [["La", "4h", 0.75, 0.25, 0.2427], ["Ni", "2c", 0.75, 0.25, 0], ["Ga", "4g", 0.25, 0.25, 0.1795], ["Ga", "4g", 0.25, 0.25, 0.3394], ["Ga", "8m", 0.0003, 0.9997, 0.0823], ["Ga", "8m", 0.0643, 0.9357, 0.5724]], "relaxed_in": "r²SCAN", "starting_structure": "a measured one from the Crystallography Open Database"}, "ground_state": {"method": "r²SCAN", "program": "dft", "energy_above_hull_meV_per_atom": 2, "magnetic_order": "none"}, "notes_on_the_results": {"notes": ["The free electrons' plasma energy is 3.84 eV (4.4 across c and 2.2 along c). The plasmon is given for light polarised across c, where the crystal conducts best. With the transitions between bands, the lowest plasmon lies at 14.02 eV, where that polarisation's ε₁ rises through zero and ε₂, with the free electrons' part, is 0.23.", "For light polarised across c, the ε₂ of the transitions between bands is already over 1 at 0.3 eV, the lowest energy that is looked at, so no onset is given. A clear window, in which it stays under 1 just above the plasmon, is looked for only where the plasmon lies under 5 eV.", "At 633 nm, by axis, ε is −0.84 + 25i across c and 7.6 + 32i along c.", "The absorption of a small sphere of it in water has no strong, clear peak between 0.5 and 5 eV, but rises to 63 μm² per μm³ by 5 eV. The sphere's plasmon needs ε₁ near −3.5 and a small ε₂.", "From 0.3 eV, the lowest energy that is looked at, to 2.73 eV, ε₁ is negative for one polarisation and positive for another. But to count as hyperbolic it has to be larger in size than ε₂ in both, and no such range is 0.05 eV wide. Within that stretch it comes nearest at 1.44 eV, where ε is −12 + 33i across c and 15 + 30i along c."]}, "run_times": {"this_property": ["r²SCAN single point with independent-particle optics (30 atoms, 100 k-points, 222 empty bands): 74 min on 16 vCPUs (AMD EPYC)."]}}